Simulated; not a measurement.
{"formula": "C14H10N2O4PtS4", "space_group": "P-1", "property": "spin–orbit splittings at the band edges", "method": {"name": "r²SCAN with spin–orbit coupling", "program": "dft", "known_error": "In our tests on 11 semiconductors with no atom heavier than tellurium, r²SCAN's split-off energies were typically 5% under the measured ones (in Carrier and Wei, arXiv:cond-mat/0403409), while its gaps are usually too narrow, and its spin splittings have had only one test against measurement (Sakano et al., arXiv:1205.3005)."}, "notes": ["The bands, and so the gap, were made self-consistent with spin–orbit coupling, with no atom moved.", "The crystal has an inversion, which with time reversal keeps every level twofold, so no band's spins are split.", "Coordinates of k are in the reciprocal axes of the conventional cell."], "caution": "The crystal's structure or ground state is in some doubt; see the notes after the results.", "values": {"r²SCAN_gap_without_the_coupling_eV": 0.92, "r²SCAN_gap_with_the_coupling_eV": 0.83, "valence_top_at": "zone-boundary point k = (0.5, 0, 0)", "conduction_bottom_at": "zone-boundary point k = (0.5, 0.5, 0.5)", "valence_spin_splitting_meV": 0, "valence_spin_splitting_coefficient_α_eV_Å": 0, "conduction_spin_splitting_meV": 0, "conduction_spin_splitting_coefficient_α_eV_Å": 0}, "structure": {"cell": {"a": 7.104, "b": 8.093, "c": 8.235, "alpha": 83.3, "beta": 68.8, "gamma": 63.22}, "sites": [["N", "2i", 0.0165, 0.6821, 0.3689], ["H", "2i", 0.1005, 0.4803, 0.7004], ["H", "2i", 0.1351, 0.2507, 0.5285], ["H", "2i", 0.1444, 0.8409, 0.4304], ["H", "2i", 0.2415, 0.3768, 0.037], ["H", "2i", 0.4942, 0.7161, 0.1769], ["Pt", "1a", 0, 0, 0], ["C", "2i", 0.0386, 0.555, 0.2638], ["C", "2i", 0.1766, 0.7376, 0.339], ["C", "2i", 0.2294, 0.4791, 0.1188], ["C", "2i", 0.371, 0.6656, 0.1957], ["C", "2i", 0.3996, 0.5362, 0.0797], ["C", "2i", 0.4306, 0.7896, 0.6525], ["C", "2i", 0.4895, 0.9253, 0.7167], ["O", "2i", 0.3267, 0.0751, 0.3659], ["O", "2i", 0.4287, 0.314, 0.475], ["S", "2i", 0.1704, 0.7919, 0.7632], ["S", "2i", 0.3008, 0.0675, 0.8993]], "relaxed_in": "r²SCAN+rVV10", "starting_structure": "a measured one from the Crystallography Open Database"}, "ground_state": {"method": "r²SCAN+rVV10", "program": "dft", "energy_above_hull_meV_per_atom": 223, "magnetic_order": "none"}, "notes_on_the_results": {"notes": ["Without the coupling, the valence edge at the zone-boundary point k = (0.5, 0, 0) has three levels within 611 meV. With it, the second pair of levels there lies 313 meV lower than the first, and the third 741 meV lower. The closest fit to one threefold level has a split-off energy of 392 meV. That doesn't count as a value, since levels so far apart may be unrelated, and fit by chance.", "Without the coupling, the conduction edge isn't a threefold level that lies clear of the other bands, so it gets no split-off energy.", "The remaining notes are on the crystal's structure and ground state.", "In our tests on crystals of molecules, so narrow a gap in r²SCAN+rVV10 was typically 25 to 40% narrower than HSE06's."]}, "run_times": {"this_property": ["r²SCAN single point, 2 runs (35 atoms): 6 s (36 k-points) and 26 s (120 k-points) on 16 vCPUs.", "r²SCAN single point with band energies, 2 runs (35 atoms, 80 k-points): 9 s (bands at 29 k-points) and 32 s (bands at 204 k-points) on 16 vCPUs.", "r²SCAN+SOC single point with band energies (35 atoms, 48 k-points, with a search for the band edges over many further k-points): 52 s on 16 vCPUs (Intel Xeon).", "Together these used 33 vCPU-minutes."]}}